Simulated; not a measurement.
{"formula": "Cm2Ti2O5S2", "space_group": "I4/mmm", "property": "magnetic ground state among collinear orders", "method": {"name": "r²SCAN", "program": "dft", "known_error": "On compounds of Ce, Yb and the actinides in our tests, it told rightly whether a magnet has a net moment or is an antiferromagnet in 29 of 41, and gave moments to 30 of 43 that have no magnetic order."}, "notes": ["The moments are spins alone, and a site's is that within a sphere whose radius is about 0.4 of its atom's shortest bond.", "The values with spin–orbit coupling rest on a further run, with no atom moved and the spins started along c. All the others leave it out.", "Nearly all the compounds of Cm from which the hull is built are copies of like elements' compounds, so a missing competing phase is likelier than usual.", "With spin–orbit coupling a gap in r²SCAN is usually too narrow, so it needn't be nearer the real one than the gap without."], "caution": "Some of these results are doubtful; see the notes after them.", "structure": {"cell": {"a": 3.822, "c": 23.206}, "sites": [["Cm", "4e", 0, 0, 0.3338], ["Ti", "4e", 0, 0, 0.0773], ["O", "2a", 0, 0, 0], ["O", "8g", 0, 0.5, 0.0967], ["S", "4e", 0, 0, 0.2037]], "relaxed_in": "r²SCAN", "starting_structure": "a calculated one, made by putting other elements into a structure from the Materials Project or the Crystallography Open Database, with its cell estimated from like compounds, by learned potentials and a fit to DFT's volumes"}, "values": {"magnetic_order": "antiferromagnetic", "kind_of_order_is_decided_in_this_method": true, "net_moment_μB_per_formula_unit": 0.0, "site_moments_μB": {"Cm": [6.51, -6.51]}, "with_spin_orbit": {"sizes_of_spin_moments_μB": {"Cm": 6.33}}, "without_it_on_the_same_k_points": {"sizes_of_spin_moments_μB": {"Cm": 6.51}}, "list_of_orders": [{"order": "the ground state's order (spins opposed in all of the Cm–Cm pairs at 3.82 Å, half at 4.74 Å, none at 5.41 Å and all at 7.71 Å)", "energy_meV_per_magnetic_atom": -13.4}, {"order": "spins opposed in all of the Cm–Cm pairs at 3.82 Å, half at 4.74 Å, none at 5.41 Å and none at 7.71 Å", "energy_meV_per_magnetic_atom": -13.4}, {"order": "spins opposed in half of the Cm–Cm pairs at 3.82 Å, half at 4.74 Å, all at 5.41 Å and all at 7.71 Å", "energy_meV_per_magnetic_atom": -8.9}, {"order": "spins opposed in half of the Cm–Cm pairs at 3.82 Å, half at 4.74 Å, all at 5.41 Å and none at 7.71 Å", "energy_meV_per_magnetic_atom": -8.9}, {"order": "parallel spins", "energy_meV_per_magnetic_atom": 0}]}, "ground_state": {"method": "r²SCAN", "program": "dft", "energy_above_hull_meV_per_atom": 0}, "notes_on_the_results": {"notes": ["By their coarse meshes of k-points, the list's energies can be several meV off.", "Spins are opposed in all of the Cm–Cm pairs at 3.82 Å and in half at 4.74 Å. The pairs that S bridges at over 140° are Cm–S–Cm at 5.41 Å (144°), all parallel.", "This is the lowest state found from eight collinear starts. The list's distances and energies, per Cm, are from rougher runs with fewer k-points, on the structure relaxed from parallel spins. With the full k-points, and relaxed only where that promised a gain, this state lies 13.4 meV per Cm below parallel spins. Relaxing this order promised next to no gain, so its structure is the one to which the parallel start relaxed. The list leaves out further states, from 0.0 up.", "At its size, the gap in r²SCAN is typically 20 to 40% too narrow, by our tests, and can be under half the real one."]}}